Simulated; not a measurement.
{"formula": "NaCu2SbCl6", "space_group": "R-3", "property": "Mössbauer parameters", "of": {"nucleus": "121Sb"}, "method": {"name": "r²SCAN+rVV10", "program": "dft", "known_error": "In our tests its isomer shifts missed 16 measured ones by 0.5 mm/s on average, and its quadrupole couplings missed 83 measured ones of various elements, three of them Sb's, by 10% in the median."}, "notes": ["The parameters are for atoms at rest. Velocities are for the γ ray of 37.13 keV. The coupling is eQVzz, for the ground level's tabulated quadrupole moment Q of −543 mb (Stone, IAEA, INDC(NDS)-0833, 2021).", "The isomer shift is against InSb, from the density at the nucleus by a straight line that is fitted to the measured shifts of 16 sites. In our tests that line put InSb itself at +0.47 mm/s, and not at zero. How well it ranks similar crystals hasn't been tested.", "Spin–orbit coupling is left out, which can move the gradients at and beside Sb. In our tests it moved some heavy elements' by next to nothing, and Bi's in Bi₂Se₃ by over half.", "The remaining notes are on the crystal's structure and ground state.", "r²SCAN binds monovalent Cu in halides too weakly against divalent Cu and the metal, by 0.3 to 0.5 eV for each Cu atom in our tests against measurement. So it makes the real CuCl, CuBr and CuI unstable, and halides with less Cu too stable.", "r²SCAN+rVV10 puts Cu's and Ag's filled d levels too high, so such a compound's gap is typically 1 to 2 eV too narrow, and can close.", "With spin–orbit coupling a gap in r²SCAN+rVV10 is usually too narrow, so it needn't be nearer the real one than the gap without."], "structure": {"cell": {"a": 6.675, "c": 18.459}, "sites": [["Na", "3a", 0, 0, 0], ["Cu", "6c", 0, 0, 0.2459], ["Sb", "3b", 0, 0, 0.5], ["Cl", "18f", 0.0012, 0.3385, 0.0846]], "relaxed_in": "r²SCAN+rVV10", "starting_structure": "a calculated one from the Alexandria database"}, "values": {"sites": {"Sb": {"isomer_shift_mm_per_s": -10.58, "quadrupole_coupling_mm_per_s": 0.61, "Vzz_1e21_V_per_m2": -1.39, "asymmetry": 0, "Vzz_axis": "along c"}}}, "ground_state": {"method": "r²SCAN+rVV10", "program": "dft", "energy_above_hull_meV_per_atom": 54, "magnetic_order": "none"}, "notes_on_the_results": {"notes": ["By Löwdin's projections, Sb's valence shell holds 1.97 s and 1.93 p electrons, of which the p orbital along the axis of Vzz holds 0.65 electrons, and the two across it 0.64 each on average. These counts move charge from anions to cations, so they compare only between sites with like neighbours, and to about 0.03 electron. In our tests an imbalance of under 0.2 electron followed the gradient poorly. In a few test crystals an s electron was worth about −19 mm/s of shift, and a p electron +1."]}, "run_times": {"this_property": ["r²SCAN+rVV10 single point with electric field gradients (10 atoms, 196 k-points): 16 s on 4 vCPUs (Intel Xeon).", "r²SCAN+rVV10 single point (10 atoms, 196 k-points): 22 s on 4 vCPUs (Intel Xeon).", "Together these used 2.5 vCPU-minutes."]}}